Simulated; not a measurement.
{"film": "amorphous InGaZnO₄ of low density (4.75 g/cm³)", "defect": "one added H", "method": "Plane-wave PAW DFT in VASP 6.6.1, with the potentials In_d, Ga_d_GW, Zn, O and H, at 450 eV, in a periodic amorphous cell of about 72 metal atoms, made self-consistent at the one k-point (¼, ¼, ¼). Each run begins with a rough one in PBEsol, which in a charged cell gives a BRMIX warning, as it starts from neutral atoms. Every run is a single point at a structure that r²SCAN relaxed in our DFT code, in a cell that a learned potential had quenched. A defect's structure is a minimum from a search about one site. It needn't be the lowest there, nor its charge the stable one. The cell has one defect for about 100 O, and a uniform background cancels any charge. Its O are matched to the perfect film's by the least movement, which also names any vacant site, and a distance from the defect is from the nearest of that site and its H. r²SCAN and LAK are meta-GGAs, and HSE06 is a screened hybrid. A quadrupole coupling, as NMR sees it, is C_Q = eQV_zz/h, where V_zz is the largest principal value in size of the electric field gradient at the nucleus, with the atoms at rest and no spin. η is that tensor's asymmetry, from 0 to 1, and near 1 the sign of C_Q means little. Q is 2.85783 for ²H, −25.58 for ¹⁷O, 772 for ¹¹⁵In, 107 for ⁷¹Ga and 122 for ⁶⁷Zn, in mb (Pyykkö, Mol. Phys. 116, 1328, 2018), the last good to 8%. The cores are frozen, so their polarisation is left out. The atoms described are any H, any hydroxyl's O, the nearest metal to any H on metal and, where electrons are trapped, the nearby metal or pair of metals whose spheres gain most s electrons in r²SCAN. Beside an H, those must also match the metals that hold the electrons in our DFT code. If that leaves no O or no metal, the most changed one is added, which is that within 4 Å whose 1s level the defect moves most, up or down. In, Ga and Zn count as bonded to O within 2.65, 2.35 and 2.5 Å, and to H within 2.45, 2.2 and 2.25, and H to O within 1.3.", "film's_making": "The film is modelled by 8 cubic, periodic and stoichiometric cells of 168 atoms, with no surface and no hydrogen of their own. A learned potential cooled each from a melt, at 10 K/ps from 1,900 to 700 K, in a swollen box that it then released, which left it less dense, with wider voids. r²SCAN relaxed the cells to zero pressure, though a cube keeps a shear stress of about 1 GPa, and aged them: it put a vacancy (neutral, and +2) or a proton at each O, or a hydride beside each metal atom, relaxed, undid that and relaxed again, and kept any form that was over 0.04 eV lower with no O–O or metal–metal bond. A wider search can still find lower ones. A sputtered or ALD film isn't made so, and its structure may differ.", "known_errors": "Against PySCF's r²SCAN with all electrons in 11 small molecules, the gradients at In, Ga and Zn were on average 10 to 12% too small with the usual potentials, and 2 to 4% with semicore ones, which free the next s and p shells. With either they were about 4% too small at O, and 3% too large at H. In four cells of amorphous InGaZnO₄, semicore potentials raised In's by 10%, Ga's by 9% and Zn's by 4%. No value here is corrected for that. In five defects' cells with the usual potentials, a cutoff of 600 eV or four k-points moved an element's in r²SCAN by under 1% on average. No larger cell was tried, and no second code has repeated a film.", "lab_check": "Against seven measured couplings of Zn, Ga and O in crystalline oxides and hydroxides, r²SCAN's median miss was 20%, which misses our bar of 15%, LAK's 20% and HSE06's 18%. r²SCAN's were 20 to 26% too small at three Ga, 43% at the one Zn, and up to 17% too large at three O. With semicore potentials, which we tried afterwards, its median miss was 18%. We found none at In or H, or in a film.", "series": "Quadrupole couplings: added H atoms in amorphous InGaZnO₄ of low density (4.75 g/cm³)", "cell": {"name": "cell 8, site 141", "atoms_with_no_defect": "In24 Ga24 Zn24 O96", "side_Å": 13.98, "film's_density_g/cm³": 4.75}, "charge": "−1", "hydrogen_is": "a hydroxyl", "atoms_within_4_Å_of_the_defect_or_described_below,_by_their_numbers_in_this_cell,_xyz_in_Å": "H 168: 0.00 0.00 0.00; O 79: 0.84 -0.38 -0.33; O 111: -1.59 1.13 0.30; O 91: -0.90 -0.99 2.23; In 3: 1.86 1.29 -1.29; Zn 63: -2.69 -0.31 -0.23; In 20: 0.90 -2.26 -1.22; O 107: 1.74 2.29 0.49; O 141: -0.03 2.17 -1.95; Ga 35: -1.26 2.68 -0.68; Ga 28: 0.83 -0.85 2.90; In 2: -1.45 1.18 2.53; O 75: 0.69 1.00 3.08; O 115: -2.42 -2.28 -0.31; O 77: 0.14 -3.48 0.24; In 9: -1.41 -2.84 1.50; O 127: 2.25 -0.06 -2.90; O 148: 2.57 -1.34 2.42; O 92: -0.38 -2.49 -2.83; O 104: 2.98 -2.40 -1.13", "about_this_form": ["Its H is bonded as at charge +1, and metals nearby trap the two further electrons. Except in Ga-rich films with no In, such forms nearly always lie over their site's form at +1 in HSE06, even with the Fermi level at the conduction edge."], "nuclei": [{"nucleus": "²H of atom 168", "is": "a hydroxyl's H", "neighbours_(and_how_many_O_each_metal_has)": "nearest O at 0.977 and 1.97 Å; its O has In at 2.08 Å (4 O), In at 2.18 Å (6 O)", "C_Q_MHz": {"r²SCAN": 0.257, "LAK": 0.257, "HSE06": 0.258}, "η": {"r²SCAN": 0.07, "LAK": 0.07, "HSE06": 0.07}}, {"nucleus": "¹⁷O of atom 79", "is": "a hydroxyl's O", "neighbours_(and_how_many_O_each_metal_has)": "In at 2.08 Å (4 O), In at 2.18 Å (6 O); H at 0.977 Å", "from_the_defect_Å": 0.98, "in_the_perfect_film": "In at 2.05 Å (4 O), In at 2.08 Å (5 O), In at 2.12 Å (6 O)", "moved_from_there_Å": 0.12, "in_the_perfect_film_in_r²SCAN": {"C_Q_MHz": 4.48, "η": 0.62}, "C_Q_MHz": {"r²SCAN": -5.98, "LAK": -6.13, "HSE06": 6.06}, "η": {"r²SCAN": 0.96, "LAK": 0.85, "HSE06": 1.0}}, {"nucleus": "¹¹⁵In of atom 2", "is": "a metal with a share of the trapped electrons", "neighbours": "O at 2.21, 2.24 and 2.26 Å; nearest metal Zn at 2.76 Å", "from_the_defect_Å": 3.15, "in_the_perfect_film": "O at 2.07, 2.08, 2.14, 2.15 and 2.17 Å; nearest metal Ga at 2.84 Å", "moved_from_there_Å": 2.07, "s_electrons_gained_in_r²SCAN": 0.23, "in_the_perfect_film_in_r²SCAN": {"C_Q_MHz": -110, "η": 0.74}, "C_Q_MHz": {"r²SCAN": -376, "LAK": -372, "HSE06": -392}, "η": {"r²SCAN": 0.79, "LAK": 0.77, "HSE06": 0.77}}], "other_atoms_within_4_Å": {"columns": "the atom (and its neighbours), its distance from the defect in Å, C_Q in MHz in the perfect film in r²SCAN, the same here in r²SCAN, LAK and HSE06, and η here in r²SCAN", "rows": ["O 111 (InGaZn) 1.97 5.37 4.84 4.59 5.01 0.59", "O 91 (In2Ga) 2.60 4.75 5.69 5.28 5.92 0.23", "In 3 (6 O) 2.61 287 275 272 288 0.71", "Zn 63 (4 O) 2.71 33.0 43.4 44.0 44.1 0.44", "In 20 (4 O) 2.72 130 -108 -108 -117 0.95", "O 107 (In2Zn, was In3Zn) 2.92 2.52 4.74 4.35 5.01 0.91", "O 141 (In2Ga) 2.92 5.23 5.09 4.56 5.41 0.24", "Ga 35 (4 O) 3.04 -11.3 9.1 9.1 9.3 0.98", "Ga 28 (4 O) 3.14 23.7 28.2 28.1 29.1 0.41", "O 75 (In2Ga) 3.31 4.84 5.42 5.02 5.62 0.39", "O 115 (InZn3) 3.34 3.29 3.53 3.38 3.62 0.32", "O 77 (In2Zn) 3.50 4.58 4.67 4.25 4.94 0.67", "In 9 (5 O) 3.51 -101 94 93 99 0.85", "O 127 (In2Ga) 3.67 5.11 4.78 4.50 5.00 0.44", "O 148 (InGaZn) 3.77 4.49 4.03 3.75 4.20 0.54", "O 92 (InGaZn) 3.79 5.12 4.99 4.51 5.21 0.62", "O 104 (In3Zn) 3.99 2.63 2.91 2.75 3.04 0.74"]}, "run_times": ["r²SCAN ground state, with core levels and field gradients, in VASP, 2 runs (168 to 169 atoms): 645 to 868 s each on 16 vCPUs (AMD EPYC).", "LAK ground state, with core levels and field gradients, in VASP (169 atoms): 1,157 s on 16 vCPUs (Intel Xeon).", "HSE06 ground state, with core levels and field gradients, in VASP (169 atoms): 3,571 s on 16 vCPUs (Intel Xeon)."]}